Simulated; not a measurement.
{"formula": "RbBrCl6", "space_group": "C2/m", "property": "band gap", "method": {"name": "HSE06, without phonons or spin–orbit coupling, but for the values that name the coupling", "program": "dft", "known_error": "In our tests on 150 semiconductors to which it gave 1 to 4 eV, HSE06 missed the measured gap by 0.3 eV on average, and was up to about 1 eV too narrow in ionic ones."}, "notes": ["Coordinates of k are in the reciprocal axes of the conventional cell."], "structure": {"cell": {"a": 7.978, "b": 11.219, "c": 5.718, "beta": 105.96}, "sites": [["Rb", "2a", 0, 0, 0], ["Br", "2d", 0, 0.5, 0.5], ["Cl", "4i", 0.2189, 0, 0.5764], ["Cl", "8j", 0.1767, 0.3019, 0.8638]], "relaxed_in": "r²SCAN+rVV10", "starting_structure": "a calculated one from the Alexandria database"}, "values": {"band_gap_eV": 3.17, "gap_type": "direct", "valence_top_at": "zone-boundary point k = (0, 1, 0)", "conduction_bottom_at": "zone-boundary point k = (0, 1, 0)", "least_direct_gap_eV": 3.17, "band_gap_with_spin_orbit_eV": 3.15}, "ground_state": {"method": "r²SCAN+rVV10", "program": "dft", "energy_above_hull_meV_per_atom": 40, "band_gap_eV": 2.12, "magnetic_order": "none"}, "notes_on_the_results": {"notes": ["The gap with spin–orbit coupling is HSE06's, less the 0.02 eV that the coupling takes from the gap in r²SCAN on this structure."]}, "run_times": {"this_property": ["HSE06 single point with band energies (8 atoms, 45 k-points, bands at 10 k-points): 14 s on 16 vCPUs (Intel Xeon).", "r²SCAN single point, 2 runs (8 atoms): 4 s (40 k-points) and 9 s (160 k-points) on 4 vCPUs (AMD EPYC).", "r²SCAN single point with band energies, 3 runs (8 atoms, 40 k-points): from 5 s (bands at 20 k-points) to 10 s (bands at 33 k-points) on 4 vCPUs (AMD EPYC), summing to 25 s.", "r²SCAN+SOC single point with band energies (8 atoms, 40 k-points, with a search for the band edges over many further k-points): 32 s on 16 vCPUs (Intel Xeon).", "Together these used 15 vCPU-minutes.", "Of these, the runs added for a study of the band edges with spin–orbit coupling (methods run: r²SCAN, r²SCAN+SOC) used 11 vCPU-minutes.", "A calculation may also rest on runs that weren't added for it."]}}